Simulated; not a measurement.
{"formula": "LaAuGa", "space_group": "Imm2", "property": "orbital make-up of the electronic states", "method": {"name": "r²SCAN, with Löwdin's projections of the states", "program": "our DFT code", "known_error": "In our tests on 61 crystals, our DFT code and VASP agreed within 0.05 eV on a centre and 1 point on a share nine times in ten, but another choice of orbitals often changes a share by 10 to 60% of itself, and typically moves a centre by 0.1 eV, or by 0.3 for an early metal's d and 0.7 for a metal's p."}, "notes": ["Our DFT code projects the states on free atoms' orbitals, made orthogonal by Löwdin's method, and our own script averages over energy, so counts and shares are approximate.", "A shell's centre is the mean energy of the middle 80% of its filled states, over all its element's atoms, and its marks are the means around their 10% and 90% points. Its count includes its share of the bonds, so a formally empty shell has one too.", "Energies are from the Fermi level, and states are counted down to −12 eV, or −17 for La 5d, Ga 4s and Ga 4p. A shell may have gaps between its marks, so its centre is a mean and needn't be a level. Weight in a distant band can pull a mark far out, and the centre too.", "Densities of states are of both spins, and are converged to about 5%, except beside narrow peaks and in dips. Those at the Fermi level are averaged over about 0.1 eV, so beside a steep edge they take in its tail.", "The rest of the states lies in shells that aren't named, such as most elements' outer s, or in no orbital, as between the atoms. Most metals' empty p shells aren't projected on, so their neighbours' counts and shares take in part of that weight.", "The d shell of La is wide enough to take in part of the neighbours' states, so its weight in the filled states and at the Fermi level can be too high.", "The f shell of La is empty in the free atom, so its count is mixed in from other states, and its weight in the filled states and at the Fermi level depends much on the projection.", "These states are calculated without spin–orbit coupling, which would split Au 5d."], "values": {"filled_shells": {"La 5d": {"electrons_per_atom": 2.1, "centre_eV": -2.67, "lower_mark_eV": -6.5, "upper_mark_eV": -0.4}, "La 4f": {"electrons_per_atom": 0.2, "centre_eV": -1.88, "lower_mark_eV": -5.3, "upper_mark_eV": -0.3}, "Au 5d": {"electrons_per_atom": 9.5, "centre_eV": -5.01, "lower_mark_eV": -5.6, "upper_mark_eV": -4.1}, "Ga 4s": {"electrons_per_atom": 1.2, "centre_eV": -6.32, "lower_mark_eV": -8.1, "upper_mark_eV": -2.4}, "Ga 4p": {"electrons_per_atom": 2.3, "centre_eV": -2.26, "lower_mark_eV": -5.6, "upper_mark_eV": -0.5}}, "states_at_the_fermi_level_per_eV_per_atom": 0.42, "mean_states_per_eV_per_atom_in_ranges_from_the_fermi_level": {"−1.5 to 0 eV": 0.61, "−0.3 to 0 eV": 0.34, "0 to 0.3 eV": 0.46, "0 to 1.5 eV": 0.61}, "shares_at_the_fermi_level_percent": {"La 5d": 55, "Ga 4p": 18, "La 4f": 6, "Au 5d": 3, "Ga 4s": 1, "the rest": 17}, "states_at_the_fermi_level_per_eV_per_atom_of_its_element": {"La 5d": 0.69, "La 4f": 0.076, "Au 5d": 0.038, "Ga 4s": 0.019, "Ga 4p": 0.22}}, "structure": {"cell": {"a": 4.646, "b": 7.535, "c": 7.958}, "sites": [["La", "2a", 0, 0, 0], ["La", "2b", 0, 0.5, 0.0544], ["Au", "4d", 0, 0.2263, 0.3631], ["Ga", "4d", 0, 0.3093, 0.6962]], "relaxed_in": "r²SCAN", "starting_structure": "a calculated one, made by putting other elements into a structure from the Materials Project or the Crystallography Open Database and relaxing it with the learned potential PET-OMat"}, "ground_state": {"method": "r²SCAN", "program": "our DFT code", "energy_above_hull_meV_per_atom": 0, "magnetic_order": "none"}, "notes_on_the_results": {"notes": ["Within 1.5 eV of the Fermi level the density of states, per eV and atom and averaged over about 0.1 eV, is highest (0.95) at −0.75 eV. It stays above half of that from −1.43 to −0.38 eV. Within 1.5 eV of the Fermi level it is lowest (0.33) at −0.20 eV."]}, "run_times": {"this_property": ["Our DFT code, r²SCAN single point with density of states (6 atoms, 9×9×9 k-mesh, 16×16×16 k-mesh for the density of states): 43 s on 16 vCPUs (AMD EPYC)."]}}